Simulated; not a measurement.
{"material": "amorphous Ga₆₄Sn₂₈Hf₈ oxide", "family": "amorphous oxide semiconductors", "design": {"base": "Ga", "second": "Hf", "second_percent": 8, "third": "Sn", "third_percent": 28, "fourth": null, "fourth_percent": 0}, "nominal_atomic_percent": {"Ga": 23.88, "Hf": 2.99, "O": 62.69, "Sn": 10.45}, "method": "One cell of this glass, which learned potentials quenched from the melt and DFT then relaxed. One cell's values scatter about the glass's. Springs kept the hot anions from pairing. So fast a quench leaves more disorder than a real glass has, and the composition may really crystallise or unmix. VASP then calculated the cells in r²SCAN+rVV10 at one k-point, without spin. A cell counts as relaxed if no force is over 0.15 eV/Å. A learned potential proposes how the ions follow a strain or a field, and directions in which it slides are pinned. That can leave one cell's modulus a fifth too high. The moduli are Voigt's averages, an upper bound. Neighbours are counted within 1.32 times the cation's usual distance to its three nearest anions, and their means are over the cations. The mean bond length averages each kind of bond's median. The formation energy is from the elements' crystals and molecules, whose runs had their own cutoff and k-meshes, with no correction. The electrons' responses are plain r²SCAN's. The spectrum is of independent electrons on a finer mesh, with the empty bands raised by HSE06's shift. Tauc's line is fitted where α is 30,000 to 200,000 per cm, and no gap is given where it ends well below the cells' lowest transitions. The index is at 633 nm, from ε∞ in a finite field, with that spectrum's dispersion.", "check_against_measurements": {"summary": "Against measurements on dense films and bulk glasses of oxides and oxynitrides, this method's mean error, and its root-mean-square error in a change, were: density 1% low and 5% (45 cases); Young's modulus 18% low and 21% (29 cases); index 1% high and 3% (34 cases); dielectric constant κ 3% low and 37% (76 cases); Tauc gap 13% low and 23% (31 cases, and 1 with no value). Over amorphous materials of all sorts, they were 1% high and 2% for 50 bond lengths, and 1% high and 13% for 53 coordination numbers. No formation energy or thermal conductivity was compared.", "properties": {"density": {"bar": "met", "least_change_taken_as_resolved": "12%"}, "Young's modulus": {"bar": "missed, with an error in a change of 21% (23% among films), against a bar of 11% and 64% for predicting no change", "least_change_taken_as_resolved": "26%"}, "refractive index": {"bar": "missed, with an error in a change of 4.1% among films, against a bar of 3.5% and 19% for predicting no change", "least_change_taken_as_resolved": "7%"}, "dielectric constant κ": {"bar": "missed, with an error in a change of 37% (45% among films), against a bar of 15% and 90% for predicting no change", "least_change_taken_as_resolved": "57%"}, "mean bond length": {"bar": "missed, with an error in a change of 2.7% among films, against a bar of 2% and 22% for predicting no change", "least_change_taken_as_resolved": "4%"}, "mean coordination number": {"bar": "missed, with an error in a change of 13% (15% among films), against a bar of 10% and 69% for predicting no change", "least_change_taken_as_resolved": "17%"}}}, "atoms_in_the_cell": {"Ga": 24, "Hf": 3, "O": 64, "Sn": 11}, "density_g_per_cm3": 6.319, "youngs_modulus_gpa": 147.861, "mean_coordination": 5.421, "mean_bond_length_angstrom": 1.988, "formation_energy_ev_per_atom": -2.091, "static_dielectric_constant": 15.128, "refractive_index": 1.989, "bulk_modulus_gpa": 128.254, "shear_modulus_gpa": 56.528, "electronic_dielectric_constant": 3.826, "hse06_gap_between_levels_at_gamma_ev": 3.271, "failures": [], "structure_from_the_learned_potential": {"cubic_cell_side_angstrom": 10.627, "positions_angstrom": {"Ga": [[6.756, 10.238, 3.584], [9.468, 10.273, 4.208], [0.186, 1.489, 2.062], [7.417, 2.677, 4.295], [10.492, 3.933, 9.089], [2.854, 5.268, 9.13], [9.519, 1.742, 6.119], [2.089, 9.625, 2.781], [1.947, 2.273, 7.663], [3.8, 9.299, 7.607], [10.571, 7.23, 3.731], [0.516, 9.244, 6.666], [2.562, 3.482, 1.411], [4.911, 1.122, 6.222], [6.234, 6.448, 1.311], [6.033, 0.317, 0.413], [2.475, 7.674, 5.359], [7.155, 5.521, 4.457], [4.506, 7.792, 3.34], [2.12, 2.118, 4.701], [10.091, 8.466, 9.253], [8.976, 6.112, 0.449], [4.504, 2.868, 9.642], [7.177, 8.169, 9.752]], "Hf": [[1.894, 0.442, 10.161], [3.99, 8.327, 10.403], [7.291, 3.014, 7.963]], "O": [[3.375, 4.127, 10.55], [7.766, 9.932, 5.204], [0.464, 2.014, 9.054], [0.646, 2.682, 6.254], [3.365, 6.486, 4.071], [2.261, 6.348, 6.687], [6.257, 3.364, 9.828], [3.255, 8.976, 4.051], [7.744, 7.702, 1.019], [4.174, 7.691, 8.423], [8.964, 1.529, 4.323], [4.672, 1.598, 0.527], [10.529, 8.008, 0.362], [9.316, 8.503, 3.333], [5.58, 2.065, 7.633], [3.971, 3.542, 2.661], [8.568, 1.259, 7.744], [7.544, 5.076, 0.965], [9.902, 6.092, 2.147], [0.737, 2.621, 3.511], [8.057, 3.027, 6.101], [5.543, 10.492, 2.176], [1.49, 4.778, 2.086], [0.675, 8.128, 5.124], [6.651, 2.551, 2.456], [10.609, 5.261, 10.393], [8.802, 3.213, 9.528], [2.7, 3.894, 5.164], [5.965, 4.12, 5.003], [10.073, 7.952, 7.506], [8.342, 4.298, 3.753], [1.649, 4.153, 8.22], [5.813, 1.286, 4.536], [0.425, 10.488, 2.994], [7.077, 7.879, 7.799], [4.64, 7.543, 1.537], [8.702, 6.881, 9.393], [2.617, 9.67, 0.96], [7.621, 1.162, 10.627], [10.023, 4.926, 7.432], [4.328, 4.697, 8.232], [7.173, 5.097, 7.734], [10.407, 0.052, 5.84], [5.806, 6.768, 10.046], [8.615, 9.497, 9.883], [3.027, 1.458, 6.277], [9.557, 2.903, 1.611], [8.226, 10.576, 2.468], [3.048, 1.807, 9.059], [5.885, 5.969, 3.133], [2.345, 9.138, 6.612], [3.258, 9.886, 9.247], [10.376, 0.299, 0.56], [5.324, 6.849, 6.033], [6.06, 8.541, 3.94], [2.488, 6.767, 10.207], [1.756, 1.886, 1.033], [5.196, 9.917, 6.605], [1.391, 7.728, 2.563], [0.147, 5.477, 4.559], [3.018, 1.03, 3.446], [0.453, 10.05, 8.808], [5.781, 9.402, 10.131], [8.04, 6.804, 5.476]], "Sn": [[9.208, 9.214, 1.431], [1.141, 6.467, 1.053], [8.69, 6.417, 7.381], [4.271, 4.781, 4.242], [10.228, 4.239, 3.033], [7.634, 3.081, 0.732], [6.588, 8.447, 5.883], [4.759, 1.665, 2.66], [9.383, 0.841, 9.476], [1.119, 4.835, 6.226], [5.512, 6.243, 7.959]]}}, "structure_relaxed_by_dft": {"cubic_cell_side_angstrom": 10.605, "positions_angstrom": {"Ga": [[6.721, 10.222, 3.554], [9.449, 10.25, 4.199], [0.183, 1.496, 2.054], [7.389, 2.668, 4.276], [10.496, 3.905, 9.094], [2.774, 5.477, 8.809], [9.49, 1.726, 6.092], [2.13, 9.652, 2.813], [1.938, 2.227, 7.64], [3.854, 9.3, 7.629], [10.603, 7.216, 3.729], [0.537, 9.237, 6.695], [2.571, 3.528, 1.324], [4.908, 1.118, 6.19], [6.208, 6.427, 1.325], [5.97, 0.344, 0.354], [2.511, 7.633, 5.454], [7.133, 5.503, 4.475], [4.474, 7.755, 3.365], [2.089, 2.087, 4.686], [10.101, 8.425, 9.247], [8.965, 6.097, 0.472], [4.439, 3.018, 9.562], [7.169, 8.157, 9.743]], "Hf": [[1.912, 0.459, 10.148], [3.965, 8.305, 10.402], [7.285, 2.989, 7.951]], "O": [[3.29, 4.264, 10.436], [7.751, 9.929, 5.189], [0.465, 1.976, 9.045], [0.637, 2.639, 6.218], [3.333, 6.452, 4.169], [2.229, 6.275, 6.882], [6.233, 3.394, 9.794], [3.264, 8.959, 4.108], [7.718, 7.695, 1.039], [4.16, 7.641, 8.408], [8.945, 1.529, 4.285], [4.624, 1.652, 0.506], [10.502, 7.977, 0.39], [9.33, 8.485, 3.34], [5.57, 2.073, 7.591], [3.941, 3.537, 2.646], [8.55, 1.23, 7.723], [7.523, 5.066, 0.989], [9.895, 6.09, 2.165], [0.727, 2.626, 3.501], [8.041, 3.018, 6.088], [5.506, 10.461, 2.128], [1.496, 4.781, 2.095], [0.712, 8.038, 5.187], [6.615, 2.555, 2.436], [10.6, 5.253, 10.379], [8.789, 3.201, 9.51], [2.69, 3.872, 5.174], [5.947, 4.079, 5.01], [10.053, 7.92, 7.494], [8.321, 4.295, 3.744], [1.638, 4.089, 8.179], [5.787, 1.273, 4.492], [0.436, 10.478, 3.006], [7.073, 7.859, 7.789], [4.578, 7.488, 1.554], [8.685, 6.855, 9.387], [2.635, 9.67, 0.976], [7.586, 1.164, 10.566], [9.999, 4.894, 7.424], [4.321, 4.68, 8.166], [7.182, 5.072, 7.705], [10.402, 0.042, 5.826], [5.79, 6.751, 10.038], [8.614, 9.469, 9.857], [3.018, 1.417, 6.247], [9.524, 2.907, 1.595], [8.196, 10.555, 2.441], [3.057, 1.809, 9.034], [5.837, 5.946, 3.155], [2.373, 9.086, 6.668], [3.281, 9.881, 9.251], [10.365, 0.283, 0.561], [5.325, 6.833, 6.026], [6.049, 8.514, 3.929], [2.427, 6.842, 10.11], [1.756, 1.91, 1.02], [5.234, 9.899, 6.599], [1.44, 7.714, 2.56], [0.161, 5.449, 4.57], [2.998, 0.997, 3.425], [0.483, 10.007, 8.771], [5.758, 9.379, 10.073], [8.04, 6.797, 5.47]], "Sn": [[9.192, 9.192, 1.436], [1.177, 6.456, 1.04], [8.691, 6.397, 7.374], [4.26, 4.743, 4.237], [10.203, 4.234, 3.023], [7.601, 3.077, 0.723], [6.602, 8.433, 5.868], [4.724, 1.657, 2.611], [9.361, 0.822, 9.46], [1.093, 4.774, 6.219], [5.541, 6.22, 7.957]]}}, "run_times": ["melt and quench on the learned potential PET-MAD-S 1.6 (with VASP's single points, to correct its pressure), 5 runs (99 to 102 atoms): 2,095 to 5,019 s each on 16 vCPUs (AMD EPYC, Intel Xeon).", "r²SCAN+rVV10 relaxation in VASP, 6 runs (99 to 102 atoms): 752 to 3,078 s each on 16 vCPUs (AMD EPYC, Intel Xeon).", "r²SCAN response to a field in VASP, 4 runs (99 to 102 atoms): 1,623 to 2,803 s each on 16 vCPUs (AMD EPYC, Intel Xeon).", "r²SCAN+rVV10 force constants in VASP, 4 runs (99 to 102 atoms): 1,640 to 2,325 s each on 16 vCPUs (AMD EPYC, Intel Xeon).", "r²SCAN+rVV10 elastic constants in VASP, 6 runs (99 to 102 atoms): 2,255 to 3,085 s each on 16 vCPUs (AMD EPYC, Intel Xeon).", "HSE06 levels in VASP, 4 runs (99 to 102 atoms): 358 to 703 s each on 16 vCPUs (AMD EPYC, Intel Xeon).", "r²SCAN optical spectrum in VASP, 4 runs (99 to 102 atoms): 1,313 to 2,394 s each on 16 vCPUs (AMD EPYC, Intel Xeon).", "melt and quench on the learned potential PET-MAD-S 1.6 (102 atoms): 4,648 s on 4 vCPUs (Intel Xeon)."]}